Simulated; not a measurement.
{"formula": "Sc2MgZn", "space_group": "P4/mmm", "property": "Bader charges", "method": {"name": "r²SCAN, with Bader's analysis of the density", "program": "our DFT code", "known_error": "In our tests on over 100 crystals, our DFT code's and VASP's mean charges of an element differed by 0.01 e in the median, and by about 0.3 e at most, in perchlorates, where our DFT code's match a calculation with all the electrons."}, "notes": ["A Bader charge is not an oxidation state: in a salt it's usually smaller, and in an alloy it also counts how the atoms share the space.", "Our own script averages the atoms' charges, and gives any maximum of the density on a bond between two like atoms of a non-metal or metalloid to those atoms.", "Electrons between the atoms, as in an electride, count as an atom's unless the density has a maximum there."], "caution": "The crystal's structure or ground state is in some doubt; see the notes after the results.", "structure": {"cell": {"a": 3.384, "c": 7.31}, "sites": [["Sc", "2g", 0, 0, 0.2805], ["Mg", "1c", 0.5, 0.5, 0], ["Zn", "1d", 0.5, 0.5, 0.5]], "relaxed_in": "r²SCAN", "starting_structure": "a calculated one from the Alexandria database"}, "values": {"mean_charges_e": {"Sc": 1.22, "Mg": -0.4, "Zn": -2.03}, "mean_basin_volumes_Å3": {"Sc": 14.9, "Mg": 24.0, "Zn": 29.8}}, "ground_state": {"method": "r²SCAN", "program": "our DFT code", "energy_above_hull_meV_per_atom": 11, "magnetic_order": "none"}, "notes_on_the_results": {"notes": ["The remaining notes are on the crystal's structure and ground state.", "Learned potentials relaxed some other structures of this formula and put them higher, and DFT didn't calculate them, so one may still be lower."]}, "run_times": {"this_property": ["Our DFT code, r²SCAN single point with Bader charges (4 atoms, 2,400 k-points, spin-polarised): 84 s on 4 vCPUs (AMD EPYC)."]}}